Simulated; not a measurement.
{"material": "amorphous SiO₂/largely crystalline HfO₂ with an oxide layer of 75% La and 25% Al", "family": "dipole layers between amorphous silica and largely crystalline hafnia", "design": {"dopant": "La", "codopant": "Al", "share": 25}, "added_cations_1e14_per_cm2": {"Al": 1.81, "La": 5.44}, "method": "Learned potentials made this structure. NEP89 quenched the two films, and PET-MAD relaxed them, and then, with every mass set to 25 u, melted the middle of the stack at 5000 K, held it at 3200 K for 4.5 ps, cooled it to 1400 K in 9 ps and then to 100 K, and relaxed it. r²SCAN at 500 eV (PAW, Γ point, dipole correction) then relaxed it for up to 12 steps, towards 0.12 eV/Å. Atoms tagged 0 stayed where the potentials put them, and those tagged 2 moved as one body. The undoped stacks' and crystalline oxides' values were calculated beforehand in the DFT code, with the same PAW files. A threshold shift is the vacuum step of a blank, which is the same stack with a layer of HfO₂, less this stack's.", "check_against_measurements": "This method missed its check: for six elements, differences between mean shifts were 0.32 V off, where 0.25 was allowed and predicting no change gives 0.44. That supports a large change's direction, and not its size. The other quantities are unchecked. Measured with Al alone, in other stacks: +40 mV for each 10¹⁴/cm² (Suarez-Segovia et al., IEEE Electron Device Letters), and +0.12 V for 0.56 nm of its oxide (Zheng et al., IEEE Transactions on Electron Devices, 2022).", "limits": "There is no silicon channel, gate metal or fixed charge, and the layer was put at the interface by hand. The potentials have no explicit long-range electrostatics. PET-MAD's energies favour large dipoles more than r²SCAN's do, so it probably exaggerates differences between layers. The slab's free faces can set its gap. The melt's height is fixed by an assumed volume for each oxide, which the added thickness mostly repeats.", "note": "This is one small glass. Its step scatters from glass to glass by 0.6 to 1.2 V, depending on the layer, so only the mean of many is a prediction. A state's shares are as the DFT code divides it among the atoms, and another division would give other shares.", "zero_of_the_shifts": "The blank only adds HfO₂ to HfO₂, which should shift nothing, yet its vacuum step lies 0.26 ± 0.05 V from that of the stack with no layer, for an unknown cause. So the zero of these shifts is unsure by about that much, and those from the blank were mostly more negative than the measured ones.", "threshold_shift_of_all_cells_V": {"mean": -0.486, "standard_error": 0.073, "cells": 128, "mean_from_the_stack_with_no_layer": -0.221}, "r2SCAN": {"vacuum_step_hafnia_less_silica_eV": -1.098, "slab_gap_eV": 4.06, "highest_filled_state_shares": {"O": 0.92, "Si": 0.0, "Hf": 0.04, "La": 0.04, "Al": 0.0}, "lowest_empty_state_shares": {"O": 0.4, "Si": 0.0, "Hf": 0.58, "La": 0.01, "Al": 0.0}, "threshold_shift_V": -0.047, "largest_force_left_eV_per_angstrom": 0.076, "dopants": {"Al": {"effective_coordination_number": 4.43, "oxygen_bond_angstrom": 1.807, "share_of_its_oxygens_on_Si": 0.25, "share_of_its_oxygens_on_Hf": 0.88}, "La": {"effective_coordination_number": 5.35, "oxygen_bond_angstrom": 2.43, "share_of_its_oxygens_on_Si": 0.43, "share_of_its_oxygens_on_Hf": 0.65}}, "Si_O_Si_bridges": 42, "oxygens_on_one_Si": 12, "O_O_bonds": 0}, "structure_from_the_learned_potentials": {"cell_angstrom": [10.5, 10.5, 29.0], "elements": "O O O O O O O O O Si O O Si Si O Si Si Si O O O O O O O Si O O O O O Si O O O O O O O O O O Si Si Si O Si O O O Si O O O Si Si O O Si Si Si O Si O Si Si O O Si O Si Si O Hf O O Hf Hf Hf O O Hf Hf O O O O Hf O O O O Hf Hf Hf Hf Hf O O O O Hf Hf O O O Hf O Hf O O O Hf Hf O O Hf O O Hf O Hf O O O Hf Hf O O O O O O Hf O O O O O O O O O O La Al La O O O O O O La La O O Al La O La O O O", "tags": "01101110110101000101001000100111001000011100110111111101000100000100111121112212122111121122111111222112222212221121222222121221111122122212111111111111111111111111", "positions_angstrom": [[2.528, 2.356, 7.676], [3.904, 8.98, 9.344], [7.406, 3.305, 10.019], [9.384, 2.866, 5.403], [3.671, 3.728, 13.641], [1.345, 0.654, 12.051], [0.901, 2.148, 9.99], [5.701, 1.542, 8.061], [5.414, 1.701, 10.682], [2.42, 8.305, 9.627], [9.777, 0.232, 5.673], [2.612, 7.484, 11.014], [1.121, 2.605, 8.45], [0.167, 1.236, 11.166], [4.651, 5.591, 5.134], [5.046, 5.304, 8.288], [5.757, 1.38, 6.449], [9.957, 9.354, 9.62], [10.267, 6.33, 7.489], [9.649, 0.137, 10.515], [6.161, 8.542, 7.791], [0.676, 4.146, 8.293], [7.944, 8.337, 12.399], [8.3, 8.687, 6.121], [2.06, 7.514, 8.274], [2.782, 2.344, 6.057], [5.718, 8.023, 13.673], [6.246, 7.569, 5.348], [6.214, 5.723, 7.256], [6.382, 8.405, 10.338], [1.074, 9.197, 9.782], [8.136, 4.613, 10.718], [2.756, 3.814, 5.37], [6.211, 10.37, 5.974], [9.077, 8.044, 10.099], [10.495, 1.789, 7.609], [9.468, 9.701, 8.127], [2.093, 6.323, 5.964], [4.251, 1.66, 5.835], [6.434, 0.07, 12.439], [8.771, 4.394, 12.188], [7.296, 6.056, 11.003], [6.706, 8.83, 6.294], [8.045, 3.649, 5.99], [6.757, 9.187, 13.252], [8.977, 3.299, 14.543], [3.29, 5.213, 5.952], [3.241, 6.334, 13.418], [6.269, 2.925, 12.89], [4.881, 6.606, 9.224], [5.71, 1.543, 12.307], [5.22, 3.976, 9.185], [0.699, 3.358, 13.279], [3.116, 1.65, 15.525], [1.117, 7.121, 7.003], [9.603, 3.268, 13.031], [1.428, 1.684, 5.409], [7.371, 4.934, 5.161], [9.78, 4.975, 8.255], [4.153, 2.431, 14.48], [6.162, 5.963, 5.651], [6.855, 2.518, 6.013], [9.676, 9.382, 6.557], [8.59, 4.231, 7.43], [10.389, 1.69, 5.977], [5.319, 8.18, 9.132], [3.717, 4.89, 7.482], [0.492, 8.458, 6.311], [7.721, 7.688, 10.917], [9.286, 5.173, 9.748], [5.978, 2.563, 9.432], [2.086, 7.139, 12.515], [3.545, 9.126, 23.867], [5.894, 4.339, 16.926], [8.647, 8.892, 19.2], [10.311, 0.029, 14.751], [1.796, 2.726, 23.436], [1.796, 7.975, 23.434], [10.396, 9.156, 17.84], [7.048, 6.686, 23.803], [10.401, 2.436, 19.595], [3.545, 5.311, 22.336], [5.296, 7.974, 23.435], [3.067, 7.58, 18.798], [1.853, 10.202, 18.294], [10.341, 3.584, 17.182], [7.762, 3.791, 16.998], [0.049, 0.061, 22.336], [0.347, 7.705, 19.235], [1.77, 5.318, 18.088], [0.044, 3.876, 23.86], [5.294, 9.441, 22.047], [1.644, 1.22, 19.602], [5.553, 1.613, 19.657], [5.212, 6.675, 19.703], [3.863, 9.429, 18.365], [9.186, 3.867, 18.869], [5.434, 8.561, 19.253], [0.047, 6.687, 23.803], [3.547, 1.436, 23.809], [1.796, 4.19, 22.045], [1.849, 4.754, 13.969], [9.192, 4.924, 15.917], [8.798, 9.445, 22.043], [1.798, 1.464, 21.855], [8.799, 6.716, 21.848], [8.796, 2.724, 23.429], [0.047, 9.128, 23.86], [8.816, 0.761, 19.654], [7.043, 3.875, 23.856], [5.292, 1.462, 21.849], [7.047, 1.435, 23.8], [8.896, 6.993, 19.671], [1.754, 6.344, 19.718], [5.296, 6.713, 21.851], [4.259, 8.681, 16.577], [5.294, 2.725, 23.43], [8.795, 4.193, 22.041], [8.801, 1.465, 21.847], [0.045, 5.31, 22.334], [1.798, 6.712, 21.851], [7.046, 0.058, 22.334], [10.326, 5.31, 20.184], [3.546, 3.878, 23.862], [5.45, 5.553, 15.363], [7.045, 5.31, 22.334], [3.546, 0.06, 22.34], [3.64, 0.576, 20.127], [7.46, 9.639, 14.646], [4.974, 3.157, 18.316], [3.601, 5.514, 20.28], [9.455, 0.563, 17.764], [1.799, 9.439, 22.043], [8.797, 7.977, 23.431], [6.907, 0.259, 20.203], [3.546, 6.685, 23.806], [0.046, 1.436, 23.806], [5.293, 4.191, 22.04], [0.115, 10.5, 20.252], [7.046, 9.126, 23.86], [2.408, 2.426, 18.049], [4.392, 1.26, 13.333], [2.52, 4.324, 15.873], [0.413, 5.719, 15.209], [6.554, 7.839, 16.149], [1.596, 3.805, 17.267], [9.896, 8.037, 14.568], [7.093, 5.892, 20.156], [1.059, 8.327, 16.369], [0.936, 6.023, 12.561], [8.93, 8.641, 16.552], [4.902, 0.707, 17.891], [5.546, 6.078, 17.835], [1.972, 0.076, 14.046], [5.502, 5.425, 13.214], [9.508, 1.964, 12.087], [5.208, 2.735, 15.727], [3.972, 2.052, 17.124], [8.62, 0.993, 15.622], [8.124, 6.354, 15.09], [2.76, 6.835, 16.418], [7.66, 2.528, 19.354], [1.61, 8.407, 13.382], [8.947, 5.821, 17.989]]}, "structure_after_r2SCAN": {"cell_angstrom": [10.5, 10.5, 29.0], "elements": "O O O O O O O O O Si O O Si Si O Si Si Si O O O O O O O Si O O O O O Si O O O O O O O O O O Si Si Si O Si O O O Si O O O Si Si O O Si Si Si O Si O Si Si O O Si O Si Si O Hf O O Hf Hf Hf O O Hf Hf O O O O Hf O O O O Hf Hf Hf Hf Hf O O O O Hf Hf O O O Hf O Hf O O O Hf Hf O O Hf O O Hf O Hf O O O Hf Hf O O O O O O Hf O O O O O O O O O O La Al La O O O O O O La La O O Al La O La O O O", "tags": "01101110110101000101001000100111001000011100110111111101000100000100111121112212122111121122111111222112222212221121222222121221111122122212111111111111111111111111", "positions_angstrom": [[2.528, 2.356, 7.676], [3.906, 9.034, 9.261], [7.394, 3.327, 9.97], [9.384, 2.866, 5.403], [3.59, 3.793, 13.416], [1.285, 0.713, 12.136], [0.894, 2.129, 9.983], [5.701, 1.542, 8.061], [5.377, 1.73, 10.637], [2.439, 8.352, 9.586], [9.777, 0.232, 5.673], [2.704, 7.542, 10.958], [1.121, 2.605, 8.45], [0.145, 1.247, 11.183], [4.651, 5.591, 5.134], [5.046, 5.304, 8.288], [5.757, 1.38, 6.449], [9.968, 9.36, 9.619], [10.267, 6.33, 7.489], [9.65, 0.116, 10.537], [6.161, 8.542, 7.791], [0.676, 4.146, 8.293], [7.906, 8.372, 12.347], [8.3, 8.687, 6.121], [2.06, 7.514, 8.274], [2.782, 2.344, 6.057], [5.612, 8.072, 13.496], [6.246, 7.569, 5.348], [6.214, 5.723, 7.256], [6.365, 8.447, 10.31], [1.09, 9.232, 9.752], [8.092, 4.65, 10.663], [2.756, 3.814, 5.37], [6.211, 10.37, 5.974], [9.082, 8.044, 10.08], [10.495, 1.789, 7.609], [9.468, 9.701, 8.127], [2.093, 6.323, 5.964], [4.251, 1.66, 5.835], [6.405, 0.101, 12.344], [8.707, 4.452, 12.132], [7.256, 6.097, 10.923], [6.706, 8.83, 6.294], [8.045, 3.649, 5.99], [6.681, 9.221, 13.155], [8.905, 3.35, 14.437], [3.29, 5.213, 5.952], [3.106, 6.486, 13.434], [6.236, 2.924, 12.873], [4.866, 6.625, 9.202], [5.669, 1.567, 12.25], [5.205, 3.986, 9.184], [0.613, 3.373, 13.156], [3.021, 1.759, 15.348], [1.117, 7.121, 7.003], [9.524, 3.298, 12.929], [1.428, 1.684, 5.409], [7.371, 4.934, 5.161], [9.78, 4.975, 8.255], [4.068, 2.509, 14.288], [6.162, 5.963, 5.651], [6.855, 2.518, 6.013], [9.676, 9.382, 6.557], [8.59, 4.231, 7.43], [10.389, 1.69, 5.977], [5.301, 8.2, 9.112], [3.717, 4.89, 7.482], [0.492, 8.458, 6.311], [7.702, 7.715, 10.864], [9.273, 5.201, 9.732], [5.97, 2.575, 9.406], [2.007, 7.176, 12.379], [3.473, 9.271, 23.631], [5.825, 4.417, 16.745], [8.6, 9.038, 19.029], [10.181, 0.102, 14.673], [1.724, 2.871, 23.2], [1.724, 8.12, 23.198], [10.344, 9.275, 17.564], [6.976, 6.83, 23.567], [10.323, 2.542, 19.374], [3.473, 5.456, 22.1], [5.224, 8.119, 23.199], [3.036, 7.743, 18.632], [1.789, 10.355, 18.025], [10.272, 3.728, 17.016], [7.683, 3.842, 16.807], [-0.023, 0.206, 22.1], [0.28, 7.814, 18.92], [1.734, 5.465, 17.86], [-0.028, 4.021, 23.624], [5.223, 9.586, 21.811], [1.576, 1.34, 19.374], [5.493, 1.732, 19.442], [5.132, 6.843, 19.475], [3.791, 9.566, 18.092], [9.09, 3.952, 18.689], [5.448, 8.676, 18.835], [-0.025, 6.832, 23.567], [3.475, 1.581, 23.573], [1.724, 4.335, 21.809], [1.763, 4.781, 13.769], [9.111, 5.04, 15.758], [8.726, 9.59, 21.807], [1.726, 1.608, 21.619], [8.727, 6.861, 21.612], [8.724, 2.869, 23.193], [-0.025, 9.273, 23.624], [8.731, 0.816, 19.432], [6.971, 4.019, 23.62], [5.221, 1.607, 21.613], [6.975, 1.58, 23.564], [8.833, 7.119, 19.43], [1.696, 6.491, 19.484], [5.224, 6.858, 21.615], [4.121, 8.844, 16.297], [5.222, 2.87, 23.194], [8.723, 4.338, 21.805], [8.73, 1.61, 21.611], [-0.027, 5.455, 22.098], [1.726, 6.857, 21.615], [6.974, 0.203, 22.098], [10.258, 5.45, 19.95], [3.474, 4.022, 23.626], [5.252, 5.676, 15.252], [6.973, 5.455, 22.098], [3.474, 0.204, 22.104], [3.565, 0.671, 19.901], [7.357, 9.663, 14.564], [4.886, 3.286, 18.134], [3.531, 5.651, 20.05], [9.319, 0.654, 17.532], [1.727, 9.584, 21.807], [8.725, 8.122, 23.195], [6.812, 0.352, 19.98], [3.474, 6.83, 23.57], [-0.026, 1.58, 23.57], [5.222, 4.336, 21.804], [0.061, 10.614, 20.018], [6.974, 9.271, 23.624], [2.337, 2.571, 17.859], [4.328, 1.284, 13.217], [2.424, 4.404, 15.67], [0.297, 5.819, 14.958], [6.476, 7.909, 16.104], [1.515, 3.937, 17.08], [9.724, 8.119, 14.35], [7.023, 6.032, 19.942], [1.04, 8.52, 16.062], [0.981, 5.954, 12.244], [8.866, 8.575, 16.426], [4.84, 0.843, 17.664], [5.513, 6.146, 17.675], [1.901, -0.016, 14.131], [5.411, 5.58, 13.116], [9.408, 1.994, 11.995], [5.099, 2.856, 15.547], [3.886, 2.191, 16.93], [8.465, 1.148, 15.427], [7.948, 6.384, 14.912], [2.699, 6.922, 16.142], [7.557, 2.611, 19.146], [1.356, 8.432, 13.126], [8.84, 5.917, 17.762]]}, "run_times": ["melt and quench of 2 cells with the learned potential PET-MAD, 64 runs (164 atoms): 2,437 to 4,564 s each on 4 vCPUs (AMD EPYC, Intel Xeon).", "r²SCAN relaxation, 128 runs (164 atoms): 139 to 1,220 s each on 16 vCPUs (AMD EPYC, Intel Xeon).", "HSE06 single point, 4 runs (164 atoms): 522 to 1,167 s each on 16 vCPUs (AMD EPYC, Intel Xeon)."]}